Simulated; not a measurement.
{"material": "A free film of polar orthorhombic (Pca2₁) HfO2 with (101) faces, 8 layers of cations thick, at its crystal's own lattice, with 1 × (NH2⁻ added on the polarisation's positive face and H⁺ added on its negative one) in the cell", "series": ["A free film of polar orthorhombic (Pca2₁) HfO2 with (101) faces, 8 layers of cations thick, at its crystal's own lattice. What changes is what cancels the polarisation's bound charge.", "A free film of a compound in the phase polar orthorhombic (Pca2₁) with (101) faces, 8 layers of cations thick, at its crystal's own lattice, with 1 × (NH2⁻ added on the polarisation's positive face and H⁺ added on its negative one) in the cell. What changes is the compound."], "method": "Plane-wave PAW DFT in VASP 6.6.1, with static nuclei and a 600 eV cutoff, on a neutral periodic film of Hf16O32H3N with 14 Å of vacuum and a dipole correction. It was cut from the crystal's r²SCAN+rVV10 structure (indexed on a cell of 5.225, 5.015 and 5.038 Å at 90.0°, 90.0° and 90.0°), with a face of 5.015 × 7.258 Å at 90.0°. Energies are on a 2×1 k-mesh that is shifted off Γ. Levels are on a 2×2 one with Γ, which can miss a band's edge, and so are HSE06's energies, as differences from r²SCAN+rVV10's. One-shot HSE06 is HSE06's energy and levels on r²SCAN+rVV10's orbitals, without self-consistency. There is no vibrational energy, substrate or electrode. The learned potential PET-MAD, with an electrostatic term of ours, relaxed 822 arrangements of a face on 1 cut of the crystal, with the inside held, and then 46 whole films. With its steps, r²SCAN+rVV10 relaxed 3 structures, and this is the lowest that keeps the phase. The others ended +0.03 and +0.10 eV from it. No larger cell was searched, and no other phase unless the film fell into it. Every atom was free, with no symmetry. The other functionals' values are single points on that structure and on its crystal's. By our own marks, a film keeps its phase if at most a twentieth of its middle layers' bonds break, as few are new, and as vectors they lie within 0.35 Å of the crystal's on average. A bond that moves by over 1.2 Å counts as broken.", "known_errors": ["We have no measured energy for this sort of ending.", "The crystals' ionisation energies in HSE06, one-shot or self-consistent, against 9 from photoemission on oxides and GaN: 7% off on average (our mark is 10%), and 3 are too large in size; the changes between them are 71% off (mark 50%), and 24 of 27 go the right way. This missed our marks.", "A search with twice the effort, from another seed, found a lower form, by over 0.02 J/m², in 3 of 34 films with an ending or moved ions that keep their phase. The largest gain was 0.09 J/m², or 8% of their mean surface energy.", "The records give the forms so found, but a film with no such start may have missed as much.", "With hydrogen on the faces, the levels depend on which of several nearly tied arrangements is lowest. In 33 of our first 94 watered films with several forms, those within 0.1 eV of each other differed by over 0.5 eV in the vacuum's step, and by up to 1.9 eV, or 30% of an ionisation energy.", "In PBEsol, Quantum ESPRESSO's energies for each area differ from VASP's by 1.1% on average, in 82 of our bare films.", "On average over the 348 of our bare HfO2 films that had both, one-shot HSE06 differs from self-consistent HSE06 by 0.3% in the energy for each area, +0.05 eV (+0.6%) in the ionisation energy and +0.13 eV (+2.5%) in the gap.", "Another code, our DFT code, with its own PAW files, puts the polar, antipolar and tetragonal crystals' r²SCAN+rVV10 energies over the monoclinic's within 2.1 meV per cation of VASP's, and within 3.5%."], "doubts": ["Some of these results are doubtful; see the notes after them."], "thickness_at_the_crystal's_density_nm": 1.45, "r²SCAN+rVV10_phase": "Of the 81 bonds that its middle has as cut, it has broken 0, and it has made 0 new. As vectors they lie 0.10 Å from the crystal's. The coordination there is 6.8. So it keeps its phase.", "energies": {"about": "The film's energy over that of its crystal and the gases, for the area of its two faces, so it's their mean. The cell takes up 1 NH3, as free molecules at 0 K.", "surface_energy_J_per_m2": {"r²SCAN+rVV10": 1.703, "r²SCAN": 1.492, "PBEsol": 1.387, "LDA": 1.547, "one-shot HSE06": 1.396, "HSE06": 1.391, "spread_as_percent_of_the_main_value": 19}, "the_compound's_usual_phase": "monoclinic (P2₁/c)", "the_film's_energy_over_that_phase's_crystal_and_the_gases_meV_per_cation": {"r²SCAN+rVV10": 528.3, "r²SCAN": 485.2, "PBEsol": 453.8, "LDA": 487.9, "one-shot HSE06": 468.2, "HSE06": 467.5}, "its_own_crystal's_part_of_that_meV_per_cation": {"r²SCAN+rVV10": 44.8, "r²SCAN": 61.7, "PBEsol": 60.0, "LDA": 48.6, "one-shot HSE06": 71.9, "HSE06": 72.4}, "energy_of_the_change_from_the_bare_film_eV": {"for": "each pair of charges", "r²SCAN+rVV10": -3.03, "r²SCAN": -2.756, "PBEsol": -2.648, "LDA": -2.993, "one-shot HSE06": -2.432, "HSE06": -2.417, "methods_agree_on_the_sign": "yes"}}, "r²SCAN+rVV10_stress": {"about": "The film's stress beyond its crystal's, as the mean of its two faces. It's positive where a face would shrink, and x is along the cell's first axis.", "surface_stress_N_per_m": {"xx": 0.12, "yy": 5.16, "xy": -1.2}}, "r²SCAN+rVV10_polarisation": {"the_crystal's_bound_charge_by_formal_charges": "0.91 e on each face of the cell (40 μC/cm²), positive on the bottom", "opposite_charge_of_the_moved_ions_e": 1, "cations'_mean_shift_against_the_anions_along_x_y_and_the_normal_A": {"in_the_crystal": [0.0, -0.199, -0.207], "in_the_film's_middle": [0.003, -0.213, -0.232]}, "about_that_shift": "The film's is the crystal's, plus the mean change in each middle cation's offset from the centre of the 8 anions that are its nearest in the unstrained crystal.", "that_shift_in_the_middle_along_the_crystal's_as_percent_of_it": 110}, "levels_eV": {"the_top's_vacuum_over_the_bottom's": {"r²SCAN+rVV10": -0.35, "r²SCAN": -0.36, "PBEsol": -0.3, "LDA": -0.26, "HSE06": -0.44}, "about_the_edges": "Against the vacuum beside each face. The film's own edges are its last filled and first empty levels, wherever in the film they lie. The crystal's edges are those of the bulk, placed by the mean potential at the middle layers' cations, so they leave out surface states and confinement.", "the_film's_own_edges": {"r²SCAN+rVV10": {"top": {"ionisation_energy": 5.89, "electron_affinity": 1.64}, "bottom": {"ionisation_energy": 6.25, "electron_affinity": 1.99}, "gap": 4.26}, "one-shot HSE06": {"top": {"ionisation_energy": 6.59, "electron_affinity": 1.38}, "bottom": {"ionisation_energy": 6.95, "electron_affinity": 1.74}, "gap": 5.21}, "HSE06": {"top": {"ionisation_energy": 6.46, "electron_affinity": 1.44}, "bottom": {"ionisation_energy": 6.9, "electron_affinity": 1.87}, "gap": 5.03}}, "the_crystal's_edges": {"r²SCAN+rVV10": {"top": {"ionisation_energy": 6.15, "electron_affinity": 1.23}, "bottom": {"ionisation_energy": 6.51, "electron_affinity": 1.59}, "gap": 4.91}, "one-shot HSE06": {"top": {"ionisation_energy": 6.9, "electron_affinity": 0.75}, "bottom": {"ionisation_energy": 7.26, "electron_affinity": 1.1}, "gap": 6.15}, "HSE06": {"top": {"ionisation_energy": 6.79, "electron_affinity": 0.72}, "bottom": {"ionisation_energy": 7.22, "electron_affinity": 1.16}, "gap": 6.06}}, "change_in_the_crystal's_ionisation_energy_from_the_bare_film_as_the_faces'_mean": {"r²SCAN+rVV10": -0.45, "one-shot HSE06": -0.45, "HSE06": -0.48, "methods_agree_on_the_sign": "yes"}}, "r²SCAN+rVV10_structure": {"about": "Coordinations are Hoppe's effective ones, with their weighted bond lengths. An anion's charge is Bader's, with its hydrogens'. A face's anions are those down to 1.2 Å under its outer layer of cations.", "space_group_within_0.05_A": "P1", "its_cut_leaves_two_like_faces": false, "the_crystal": {"coordination": 6.8, "bond_A": 2.131, "bader_charge_e": 2.66, "anions": ["4 O on 3 cations at 2.10 Å, -1.32 e", "4 O on 4 cations at 2.17 Å, -1.34 e"]}, "layers_of_cations_from_the_top": {"coordination": [5.1, 6.5, 6.8, 6.8, 6.7, 6.8, 6.5, 5.3], "bond_A": [2.065, 2.124, 2.13, 2.132, 2.132, 2.137, 2.153, 2.077], "bader_charge_e": [2.6, 2.66, 2.66, 2.66, 2.66, 2.67, 2.64, 2.59]}, "spacings_between_them_A": [1.615, 1.912, 1.783, 1.819, 1.818, 1.854, 1.645], "their_changes_from_the_crystal's_percent": [-11.0, 5.5, -1.7, 0.3, 0.2, 2.2, -9.3], "each_face's_anions_and_any_foreign_ones_inside": {"top": ["1 O on 2 cations at 1.97 Å, -1.25 e", "3 O on 3 cations at 2.13 Å, -1.32 e", "1 OH on 2 cations at 2.22 Å, -0.70 e"], "bottom": ["1 NH2 on 2 cations at 2.31 Å, -0.62 e", "2 O on 2 cations at 2.03 Å, -1.30 e", "2 O on 3 cations at 2.12 Å, -1.33 e"]}, "cell_A": [[5.015, 0.0, 0.0], [0.0, 7.258, 0.0], [0.0, 0.0, 29.0]], "fractional_positions": {"H": "0.0916 0.9693 0.7586; 0.7526 0.0196 0.2554; 0.8404 0.2286 0.2414", "O": "0.8985 0.9721 0.7566; 0.5701 0.4704 0.7283; 0.0665 0.6019 0.7214; 0.4648 0.9925 0.7201; 0.0664 0.2236 0.6907; 0.4572 0.7290 0.6618; 0.9222 0.8550 0.6602; 0.5311 0.2479 0.6578; 0.9297 0.4886 0.6276; 0.5427 0.9890 0.5997; 0.0727 0.1133 0.5977; 0.4635 0.5048 0.5954; 0.0733 0.7490 0.5651; 0.4579 0.2480 0.5366; 0.9246 0.3740 0.5346; 0.5386 0.7636 0.5335; 0.9195 0.0105 0.5039; 0.5434 0.5054 0.4742; 0.0775 0.6372 0.4731; 0.4566 0.0243 0.4703; 0.0880 0.2685 0.4425; 0.4574 0.7705 0.4128; 0.9188 0.9066 0.4124; 0.5492 0.2789 0.4044; 0.9177 0.5346 0.3826; 0.0762 0.1860 0.3510; 0.4471 0.5541 0.3468; 0.5411 0.0218 0.3436; 0.0821 0.8283 0.3246; 0.8674 0.5186 0.2918; 0.3891 0.3169 0.2813; 0.3860 0.8180 0.2567", "Hf": "0.7147 0.2144 0.7198; 0.7364 0.7438 0.7167; 0.2541 0.4780 0.6695; 0.2703 0.0008 0.6557; 0.7300 0.7272 0.6010; 0.7319 0.2660 0.5923; 0.2656 0.9901 0.5391; 0.2681 0.5215 0.5313; 0.7333 0.2468 0.4752; 0.7319 0.7831 0.4697; 0.2702 0.5036 0.4152; 0.2719 0.0468 0.4043; 0.7458 0.7648 0.3572; 0.7252 0.3099 0.3344; 0.2518 0.0494 0.2903; 0.2446 0.5900 0.2879", "N": "0.8626 0.1304 0.2660"}}, "notes_on_the_results": {"doubts": ["The bare film that its change counts from is only metastable, 0.27 J/m² over one that has left the phase, in r²SCAN+rVV10."]}, "run_times": ["a crystal's r²SCAN+rVV10 relaxation in VASP, with steps from PET-MAD (12 atoms): 430 s on 8 vCPUs (AMD EPYC).", "a search of the faces with the learned potential PET-MAD, 5 runs (48 to 52 atoms): 256 to 528 s each on 16 vCPUs (AMD EPYC, Intel Xeon).", "a film's r²SCAN+rVV10 relaxation in VASP, with steps from PET-MAD, 7 runs (48 to 52 atoms): 435 to 1,384 s each on 16 vCPUs (AMD EPYC, Intel Xeon).", "relaxations with the learned potential PET-MAD, 5 runs (48 to 52 atoms): 35 to 105 s each on 8 vCPUs (AMD EPYC, Intel Xeon).", "a film's single points in VASP, in r²SCAN+rVV10, r²SCAN, PBEsol and the LDA, with Bader's charges by critic2, 2 runs (48 to 52 atoms): 526 to 699 s each on 16 vCPUs (AMD EPYC, Intel Xeon).", "a film's one-shot HSE06 single point in VASP, after one in r²SCAN+rVV10, 2 runs (48 to 52 atoms): 461 to 798 s each on 16 vCPUs (AMD EPYC, Intel Xeon).", "a film's HSE06 single point in VASP, after one in r²SCAN+rVV10, 2 runs (48 to 52 atoms): 3,034 to 4,021 s each on 32 vCPUs (Intel Xeon).", "a crystal's single points in VASP, in r²SCAN+rVV10, r²SCAN, PBEsol and the LDA, with Bader's charges by critic2, 2 runs (12 atoms): 183 to 257 s each on 8 vCPUs (AMD EPYC).", "a crystal's one-shot HSE06 single point in VASP, after one in r²SCAN+rVV10, 3 runs (12 atoms): 124 to 227 s each on 8 vCPUs (AMD EPYC).", "a crystal's HSE06 single point in VASP, after one in r²SCAN+rVV10, 3 runs (12 atoms): 583 to 751 s each on 32 vCPUs (AMD EPYC).", "a crystal's r²SCAN+rVV10 relaxation in VASP, with steps from PET-MAD (12 atoms): 473 s on 16 vCPUs (AMD EPYC).", "a crystal's single points in VASP, in r²SCAN+rVV10, r²SCAN, PBEsol and the LDA, with Bader's charges by critic2 (12 atoms): 176 s on 16 vCPUs (AMD EPYC).", "a molecule's r²SCAN+rVV10 relaxation in VASP, and its single points in the other functionals (4 atoms): 344 s on 16 vCPUs (Intel Xeon)."]}